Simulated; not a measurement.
{"formula": "Y2Co5B4", "space_group": "Fmmm", "property": "magnetic ground state among collinear orders", "method": {"name": "r²SCAN", "program": "dft", "known_error": "On metals of V to Ni other than oxides and halides in our tests, it told rightly whether a magnet has a net moment or is an antiferromagnet in 82 of 96, made strong magnets' net moments 14% too large on average, and gave moments to 13 of 22 that have no magnetic order. Its competing phases and elements may have used any of our builds. Put on one zero, their energies agreed within 0.13 meV per atom in nine of ten, but about one magnetic run in fifty ended in another state."}, "notes": ["The moments are spins alone, and a site's is that within a sphere whose radius is about 0.4 of its atom's shortest bond.", "A label such as Co1 counts that element's sites, in the structure's order.", "The polarisation is averaged over about 0.1 eV.", "Moments that are too large can reverse the polarisation's sign, as they do in iron.", "r²SCAN puts the magnetic metals Cr, Fe and Co too low in energy beside many of their compounds, so one that has been made can seem unstable, most of all where that element is among its competing phases.", "In our tests r²SCAN made most magnetic metals' net moments too large, a few by over half. A weak moment can be several times too large, and even a large one may not be real."], "caution": "Some of these results are doubtful; see the notes after them.", "values": {"magnetic_order": "ferromagnetic", "kind_of_order_is_decided_in_this_method": true, "net_moment_μB_per_formula_unit": 0.49, "magnetisation_T": 0.047, "site_moments_μB": {"Co1": 0.55, "Co2": 0.07, "Co3": -0.07}, "spin_polarisation_at_fermi_level_percent": 38, "list_of_orders": [{"order": "parallel spins", "energy_meV_per_magnetic_atom": 0}, {"order": "no moments", "energy_meV_per_magnetic_atom": 22}]}, "structure": {"cell": {"a": 5.037, "b": 9.22, "c": 10.594}, "sites": [["Y", "8i", 0, 0, 0.3562], ["Co", "4a", 0, 0, 0], ["Co", "8e", 0.25, 0.25, 0], ["Co", "8f", 0.25, 0.25, 0.25], ["B", "16m", 0, 0.1593, 0.1302]], "relaxed_in": "r²SCAN", "starting_structure": "a calculated one, made by putting other elements into a structure from the Materials Project or the Crystallography Open Database and relaxing it with the learned potential PET-OMat"}, "ground_state": {"method": "r²SCAN", "program": "dft", "energy_above_hull_meV_per_atom": 24}, "notes_on_the_results": {"notes": ["By their coarse meshes of k-points, the list's energies can be several meV off.", "This is the lowest state found from six collinear starts. The list's distances and energies, per magnetic atom, are from rougher runs with fewer k-points, on the structure relaxed from parallel spins. With the two compared states relaxed and with the full k-points, the best other state lies 19.8 meV per magnetic atom higher. The atoms that count as magnetic here are 1/5 of the Co."]}}